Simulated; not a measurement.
{"formula": "Pb2OF2", "space_group": "P4_2/nmc", "property": "electronic permittivity and Born charges", "method": {"name": "HSE06 perturbation theory, with the ions held, on the structure from r²SCAN", "program": "dft", "known_error": "In our tests of HSE06 on 19 crystals without moments, the electronic permittivity was typically 2% from the measured one, and at worst 35% too low."}, "notes": ["The indices and the reflectance, at normal incidence, hold well below the gap and above the vibrations, and the polarisability is by Clausius and Mossotti's relation. A single permittivity is a mean over directions, and the single index and the reflectance follow from the mean electronic permittivity. The principal indices are listed lowest first, and the birefringence is their spread.", "Tensors have x along a and y in the plane of a and b, and a Born tensor is that of the atom at its site's listed position, with a row for each direction of the field.", "The structure's stability wasn't tested in HSE06.", "The values leave out spin–orbit coupling.", "The remaining notes are on the crystal's structure and ground state.", "The gap in r²SCAN is typically 20 to 30% too narrow, by our tests.", "With spin–orbit coupling a gap in r²SCAN is usually too narrow, so it needn't be nearer the real one than the gap without."], "caution": "Some of these results are doubtful; see the notes after them.", "values": {"electronic_permittivity": 3.76, "refractive_index": 1.94, "principal_refractive_indices": [1.926, 1.926, 1.967], "birefringence": 0.041, "reflectance_below_the_gap": 0.102, "electronic_polarisability_Å3_per_formula_unit": 11.0, "electronic_permittivity_tensor": [[3.71, 0, 0], [0, 3.71, 0], [0, 0, 3.87]], "born_charges_e": [{"site": "Pb", "mean": 2.93, "tensor": [[2.8, 0, 0], [0, 2.74, 0.02], [0, 0.14, 3.24]]}, {"site": "O", "mean": -2.54, "tensor": [[-2.73, 0, 0], [0, -1.83, 0], [0, 0, -3.05]]}, {"site": "F", "mean": -1.66, "tensor": [[-1.63, -0.36, 0.31], [-0.36, -1.63, 0.31], [0.33, 0.33, -1.71]]}]}, "structure": {"origin_choice": 2, "cell": {"a": 8.199, "c": 5.726}, "sites": [["Pb", "8g", 0.25, 0.0263, 0.0575], ["O", "4d", 0.25, 0.25, 0.3362], ["F", "8f", 0.5387, 0.4613, 0.25]], "relaxed_in": "r²SCAN", "starting_structure": "a measured one from the Crystallography Open Database"}, "ground_state": {"method": "r²SCAN", "program": "dft", "energy_above_hull_meV_per_atom": 0, "magnetic_order": "none"}, "notes_on_the_results": {"notes": ["Those differ slightly, which adds to the error of any difference between the runs, and can by itself fail a check.", "The field's k-mesh was a little too coarse. So HSE06's response is corrected by two thirds of the change that r²SCAN shows from that mesh to a converged one, since HSE06's electronic permittivity changed by about that share in our tests. Uncorrected, the mean electronic permittivity is 3.71.", "The remaining notes are on the crystal's structure and ground state.", "Learned potentials relaxed some other structures of this formula and put them higher, and DFT didn't calculate them, so one may still be lower."]}, "run_times": {"this_property": ["HSE06 single point (20 atoms, 8 k-points): 14 s on 16 vCPUs (AMD EPYC).", "HSE06 DFPT permittivity and Born charges with their ground state (20 atoms, 8 k-points): 6.3 min on 16 vCPUs (AMD EPYC).", "r²SCAN DFPT permittivity and Born charges with their ground state (20 atoms, 8 k-points): 2.1 min on 4 vCPUs (AMD EPYC).", "r²SCAN DFPT permittivity and Born charges with their ground state (20 atoms, 24 k-points, further k-points of its own for the field's response): 17 s on 16 vCPUs (AMD EPYC).", "Together these used 2.0 vCPU-hours."]}}